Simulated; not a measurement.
{"formula": "SrLa3Cu4O10", "space_group": "Pm", "property": "Bader charges", "method": {"name": "r²SCAN, with Bader's analysis of the density", "program": "our DFT code", "known_error": "In our tests on over 100 crystals, our DFT code's and VASP's mean charges of an element differed by 0.01 e in the median, and by about 0.3 e at most, in perchlorates, where our DFT code's match a calculation with all the electrons."}, "notes": ["Sites are numbered by element in the order of the structure's list, and are given only where an element's atoms differ by 0.05 e or more.", "A Bader charge is not an oxidation state: in a salt it's usually smaller, and in an alloy it also counts how the atoms share the space.", "Our own script averages the atoms' charges, and gives any maximum of the density on a bond between two like atoms of a non-metal or metalloid to those atoms.", "Electrons between the atoms, as in an electride, count as an atom's unless the density has a maximum there.", "The remaining notes are on the crystal's structure and ground state.", "Without a U, r²SCAN can turn an insulating oxide or halide with moments into a metal.", "r²SCAN can give a metal moments that are too large, or that the real one lacks, and can choose the wrong order."], "structure": {"cell": {"a": 5.459, "b": 3.858, "c": 10.554, "beta": 90.13}, "sites": [["Sr", "1a", 0.0058, 0, 0.0006], ["La", "1a", 0.111, 0, 0.4984], ["La", "1a", 0.4985, 0, 0.7818], ["La", "1a", 0.6085, 0, 0.2734], ["Cu", "1b", 0.0188, 0.5, 0.7465], ["Cu", "1b", 0.0894, 0.5, 0.2459], ["Cu", "1b", 0.5201, 0.5, 0.028], ["Cu", "1b", 0.5927, 0.5, 0.5324], ["O", "1a", 0.0169, 0, 0.7376], ["O", "1a", 0.0873, 0, 0.2491], ["O", "1a", 0.5141, 0, 0.0343], ["O", "1a", 0.5866, 0, 0.535], ["O", "1b", 0.2649, 0.5, 0.9116], ["O", "1b", 0.2996, 0.5, 0.6372], ["O", "1b", 0.3665, 0.5, 0.3537], ["O", "1b", 0.7466, 0.5, 0.8499], ["O", "1b", 0.787, 0.5, 0.1458], ["O", "1b", 0.8684, 0.5, 0.4267]], "relaxed_in": "r²SCAN", "starting_structure": "a calculated one from the Materials Project"}, "values": {"mean_charges_e": {"Sr": 1.61, "La": 2.14, "Cu": 1.11, "O": -1.25}, "charges_of_unlike_sites_e": {"O1": -1.21, "O2": -1.26, "O3": -1.22, "O4": -1.25, "O5": -1.23, "O6": -1.26, "O7": -1.26, "O8": -1.23, "O9": -1.27, "O10": -1.26}, "mean_basin_volumes_Å3": {"Sr": 15.6, "La": 17.2, "Cu": 9.5, "O": 11.7}}, "ground_state": {"method": "r²SCAN", "program": "our DFT code", "energy_above_hull_meV_per_atom": 6, "magnetic_order": "antiferromagnetic"}, "run_times": {"this_property": ["Our DFT code, r²SCAN single point with Bader charges (36 atoms, 224 k-points, spin-polarised): 7.7 min on 16 vCPUs (AMD EPYC)."]}}